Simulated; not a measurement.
{"formula": "Co2VGe", "space_group": "Fm-3m", "property": "relaxed structure and formation energy", "method": {"name": "r²SCAN", "program": "dft", "known_error": "On magnetic metals in our tests, it missed measured formation enthalpies by 0.08 eV per atom and volumes by 2% on average. Its competing phases and elements may have used any of our builds. Put on one zero, their energies agreed within 0.13 meV per atom in nine of ten, but about one magnetic run in fifty ended in another state."}, "notes": ["A learned potential took the relaxation's first steps, and DFT finished it. No distortion of lower symmetry was looked for, except any that an order of spins or orbitals brings, so the crystal may be unstable against one.", "The hull is built from a list of measured and predicted phases of these elements, in the same method. Most of those were relaxed by a learned potential and then loosely by DFT, which in a few left the potential's cell as it was.", "In our tests the cohesive energies of 22 transition metals missed by 0.4 eV per atom on average, and a compound carries its elements' errors in proportion.", "The states at the Fermi level are averaged over about 0.1 eV.", "Our list of phases has no other structure of this formula, so none was compared.", "The relaxed crystal is itself among the listed phases, one from the Materials Project.", "r²SCAN puts the magnetic metals Cr, Fe and Co too low in energy beside many of their compounds, so one that has been made can seem unstable, most of all where that element is among its competing phases. In our tests, the formation energies of CoSb, Co₂P, Zr₂Co, HfCo₂, FeGe, FeSi and Cr₃Si lay about 0.1 to 0.2 eV per atom above measured ones, but those of Pt's alloys with Cr or Fe (CrPt₃, FePt, FePt₃ and Fe₃Pt) lay about as far below.", "r²SCAN can give a metal moments that are too large, or that the real one lacks, and can choose the wrong order."], "values": {"formation_energy_eV_per_atom": -0.244, "energy_above_hull_meV_per_atom": 37, "cohesive_energy_eV_per_atom": 4.74, "band_gap_eV": 0.0, "states_at_fermi_level_per_eV_per_atom": 0.73, "unenhanced_sommerfeld_coefficient_mJ_per_K2_per_mol_of_atoms": 1.72, "density_g_per_cm3": 8.55, "volume_Å3_per_atom": 11.72, "magnetic_order": "ferromagnetic", "kind_of_order_is_decided_in_this_method": true, "net_moment_μB_per_formula_unit": 3.0, "dimensions_of_bonding": 3, "is_polar": false, "nearest_neighbours_Å": {"Co–Ge": 2.48, "Co–V": 2.48}, "neighbours": {"Co": "4 V at 2.48 Å, 4 Ge at 2.48 Å and 6 Co at 2.86 Å", "V": "8 Co at 2.48 Å and 6 Ge at 2.86 Å", "Ge": "8 Co at 2.48 Å and 6 V at 2.86 Å"}, "lowest_mixture_of_other_formulas": [{"formula": "VCoGe", "space_group": "F-43m", "share_of_atoms": 0.75, "formation_energy_eV_per_atom": -0.375, "structure_is_from": "Alexandria"}, {"formula": "Co", "share_of_atoms": 0.25}], "energy_above_that_mixture_meV_per_atom": 37}, "structure": {"cell": {"a": 5.724}, "sites": [["Co", "8c", 0.25, 0.25, 0.25], ["V", "4a", 0, 0, 0], ["Ge", "4b", 0.5, 0.5, 0.5]], "relaxed_in": "r²SCAN", "before_relaxation": {"source": "a calculated one from the Materials Project", "space_group": "Fm-3m", "cell": {"a": 5.726}, "sites": [["Co", "8c", 0.25, 0.25, 0.25], ["V", "4a", 0, 0, 0], ["Ge", "4b", 0.5, 0.5, 0.5]]}}, "notes_on_the_results": {"notes": ["The formation energy is relative to ferromagnetic fcc Co (lower in r²SCAN than its usual form), bcc V and diamond Ge."]}, "run_times": {"relaxation_and_ground_state": ["The learned potential PET-OMat, first guess at the structure, which DFT may not use (4 atoms): 10 s on 4 vCPUs (AMD EPYC).", "r²SCAN single point, 12 runs: from 5 s (4 atoms, 6×6×6 k-mesh, spin-polarised) to 22 s (8 atoms, 864 k-points, spin-polarised) on 4 vCPUs (AMD EPYC), summing to 2.1 min.", "r²SCAN single point, 2 runs (16 atoms, spin-polarised): 11 s (216 k-points, light settings) and 27 s (490 k-points) on 16 vCPUs (AMD EPYC).", "r²SCAN relaxation (4 atoms, 9×9×9 k-mesh, spin-polarised, 5 steps): 11 s on 4 vCPUs (AMD EPYC).", "r²SCAN relaxation, 3 runs (spin-polarised): from 9 s (4 atoms, 17×17×17 k-mesh, 4 steps) to 22 s (16 atoms, 210 k-points, 6 steps) on 16 vCPUs (AMD EPYC), summing to 43 s.", "r²SCAN single point with band energies, 2 runs (4 atoms, 17×17×17 k-mesh, spin-polarised): 13 s (bands at 5 k-points) and 20 s (bands at 145 k-points) on 4 vCPUs (AMD EPYC).", "Together these used 34 vCPU-minutes."]}}